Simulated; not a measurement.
{"formula": "Sr3Al2Si2", "space_group": "Immm", "property": "surface energy and work function", "of": {"face": "(0 1 1)", "termination": "half a plane of Sr, with Sr at 0.87 Å and Si at 1.70 Å beneath it as cut"}, "method": {"name": "r²SCAN on a slab", "program": "dft", "known_error": "In our r²SCAN tests, work functions were 0.2 eV too low on average and up to 0.7 (37 faces of 16 crystals), and five elements' mean surface energies within 21% of measurement; compounds' are untested."}, "notes": ["The surface stress is rough: in our test on one face of a metal, it went from 0.8 to 1.9 N/m with the mesh and the thickness.", "The cut leaves half of one plane on each side, and a face that ends in a whole plane can have very different values.", "The slab is bare and stoichiometric. A learned potential (PET-OMat) chose its cut and starting positions, from which r²SCAN relaxed it. A reconstruction may have been missed, and no other thickness was tried."], "values": {"surface_energy_J_per_m2": 0.9, "work_function_eV": 2.65, "tensile_surface_stress_averaged_over_directions_N_per_m": 0.4, "outer_atoms_move_out_from_slab_middle_A": {"Sr": -0.17}}, "structure": {"cell": {"a": 4.206, "b": 4.85, "c": 19.185}, "sites": [["Sr", "2a", 0, 0, 0], ["Sr", "4j", 0.5, 0, 0.1848], ["Al", "4i", 0, 0, 0.4331], ["Si", "4j", 0.5, 0, 0.3612]], "relaxed_in": "r²SCAN", "starting_structure": "a measured one from the Crystallography Open Database", "slab": {"atoms": 42, "thickness_A": 14.1, "surface_cell": {"a": 4.21, "b": 19.79, "gamma": 90.0}}}, "ground_state": {"method": "r²SCAN", "program": "dft", "energy_above_hull_meV_per_atom": 0, "magnetic_order": "none"}, "notes_on_the_results": {"notes": ["The cut breaks 14.4 Sr–Al (3.32 to 3.46 Å), 14.4 Sr–Si (3.33 to 3.60 Å) and 9.6 Sr–Sr (4.07 to 4.12 Å) bonds per nm², for the two new faces together.", "Another cut of this face gives 0.9 J/m², as the mean of its two sides."]}, "run_times": {"this_property": ["The learned potential PET-OMat, first guess at the structure, which DFT may not use (7 atoms): 7 s on 4 vCPUs (Intel Xeon).", "The learned potential PET-OMat, screening and relaxations of candidate slabs, 3 runs (at most 112 atoms): from 27 s (1 face) to 87 s (13 faces) on 16 vCPUs (Intel Xeon), summing to 2.5 min.", "r²SCAN relaxation in a fixed cell, 4 runs (cell with vacuum): from 11 s (14 atoms, 72 k-points, 4 steps) to 67 s (21 atoms, 36 k-points, 5 steps) on 16 vCPUs (AMD EPYC), summing to 2.9 min.", "r²SCAN single point, 8 runs: from 19 s (14 atoms, 156 k-points, cell with vacuum) to 54 s (21 atoms, 78 k-points, cell with vacuum) on 16 vCPUs (AMD EPYC), summing to 4.3 min.", "Together these used 2.6 vCPU-hours.", "These runs were for 4 cuts of its faces together."]}}